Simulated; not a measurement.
{"step": "SiCl2I* → SiCl2* + I*", "face": "IrSi(011)", "about": "Part of a network of reactions for the thermal atomic layer deposition of IrSi on itself. The slab was cut from the crystal at rev-vdW-DF2's lattice (a = 5.556, b = 3.295, c = 6.265 Å), and is 7.4 Å thick, with its lowest 50% of atoms held and Si outermost. In rev-vdW-DF2 it had the lowest surface energy, by only 1 to 3%, of 38 endings of 9 low-index faces that aren't polar, each in its smallest cell, at chemical potentials midway between those of the film's equilibria with its two neighbouring solids. In rev-vdW-DF2's tests of this slab with Cl, CO and an adatom, a finer k-mesh than the energies' moved an energy of adsorption by up to 0.03 eV (1.6%), and more held layers by 0.07 eV (4.1%), where the percentages are of those energies' mean size.", "method": "Plane-wave PAW DFT in our DFT code. rev-vdW-DF2 made the structures and vibrations, from starts that learned potentials proposed, and r²SCAN+rVV10, optB88-vdW and RPBE are single points on those structures. optB88-vdW is close kin to rev-vdW-DF2, so their agreement shows little, and RPBE has no dispersion, so it binds large fragments too weakly. A star marks what is adsorbed. Each fragment is alone in its cell on a clean face, where a film that grows is crowded and rough. Energies are electronic, with no zero-point energy unless they say so. The slab is Ir48Si48, with its lowest 48 atoms held, in a cell of 1.57 nm² by 22.5 Å, with a dipole correction. Its k-mesh is 2×2 shifted for structures and 2×2 shifted for energies, which are extrapolated from a Gaussian smearing of 0.2 eV. Each energy had a search for lower electronic states. rev-vdW-DF2's also tested for a magnet, and the other methods have spin only where it found one. Wavenumbers are with the slab held still, so by the reduced mass the stretch of a bond to one of its atoms is too low, by up to about half where that atom is much the lighter. Reactants and products are each at their lowest found, and apart, from runs that aren't among those timed here. Atoms count as bonded within 1.22 times the sum of their covalent radii plus 0.1 Å, and hollows of different stacking aren't told apart.", "search": "The learned potential PET-MAD began 18 scans and 40 guesses with the bonds half made, and refined the lowest, which it also tried at 24 other places. Another learned potential climbed from 32 copies of the lowest tops. DFT tried 3 of the lowest paths, and a lower one may exist. Moves between sites and conformers are taken to be faster than the step. One calculator jumped between all these structures, which is the likely cause of any warning on its trajectory's energy.", "known_errors": ["Against 15 barriers of small molecules on Ru, Rh, Ir and NiAl, derived from measurements (three are those of functionals that match molecular beams, one of them RPBE), the mean absolute error was 0.41 eV (46% of the mean size) in rev-vdW-DF2, 0.50 (55%) in r²SCAN+rVV10, 0.35 (39%) in optB88-vdW and 0.16 (18%) in RPBE. On average rev-vdW-DF2 put the 7 from the gas 0.56 eV (77%) too low, the 5 splittings on the surface 0.29 eV (31%) too low and the 3 recombinations 0.28 eV (22%) too high. In rev-vdW-DF2, 29 differences between them of over 0.2 eV (0.87 on average) were 58% off, and 86% had the right sign. So rev-vdW-DF2 missed our pass mark (0.2 eV and 25%, with differences under 50% off and 85% right in sign). RPBE met it. Trends between faces are barely tested. No measured case had a halogen, a precursor or a large ligand, or was on Mo or a silicide.", "A random 162 steps were searched again on PET-MAD alone, about three times as hard and from another seed. In rev-vdW-DF2 its top was over 0.1 eV lower (about 14% of a typical barrier) in 24, and that much higher in 11. Only 10 of the lower ones were converged saddles that lead to the products, and those were at most 0.5 eV lower.", "As a test of the program alone, VASP made r²SCAN+rVV10 single points on the same structures for 1099 steps of smaller fragments without spin. Its barriers differed from our DFT code's by a mean 0.004 eV (0.6% of their mean size), and by at most 0.03."], "outcome": "The top is a saddle that was converged on DFT's forces, with a negative curvature along its mode. DFT relaxations from its two sides gave the structures before and after it. Those could stop at 0.05 eV/Å, so either may be a shelf and no true minimum.", "top_above_the_reactants_eV": {"rev-vdW-DF2": 0.17, "r²SCAN+rVV10": 0.16, "optB88-vdW": 0.24, "RPBE": 0.17, "range": "0.08 eV, 43% of their mean size (0.08 eV without RPBE)"}, "reaction_energy_eV": {"rev-vdW-DF2": -0.63, "r²SCAN+rVV10": -0.74, "optB88-vdW": -0.61, "RPBE": -0.74, "range": "0.13 eV, 19% of their mean size (0.13 eV without RPBE)", "signs": "agree"}, "rates": {"about": "By transition-state theory, at kT/h over the highest in free energy of the top and the two sides, with no tunnelling, diffusion or count of equivalent paths. Where two fragments meet, a constant is per site, and is to be multiplied by both coverages. The adsorbate's atoms vibrate harmonically on a rigid slab, with imaginary modes and those under 50 cm⁻¹ raised to that, which understates the entropy of what is loosely bound.", "°C": [200, 300, 400], "forward": {"rev-vdW-DF2_zero_point_change_to_the_top_eV": -0.01, "rev-vdW-DF2_prefactor_over_the_top_at_300_°C_per_s": "4.1e+12", "log10_rate_constant_per_s": {"rev-vdW-DF2": [10.8, 11.2, 11.4], "r²SCAN+rVV10": [11.1, 11.3, 11.5], "optB88-vdW": [10.2, 10.6, 10.9], "RPBE": [10.9, 11.2, 11.4], "range": [0.9, 0.7, 0.6], "range_without_RPBE": [0.9, 0.7, 0.6]}}, "backward": {"rev-vdW-DF2_zero_point_change_to_the_top_eV": -0.01, "rev-vdW-DF2_prefactor_over_the_top_at_300_°C_per_s": "2.8e+12", "log10_rate_constant_per_s": {"rev-vdW-DF2": [4.0, 5.5, 6.5], "r²SCAN+rVV10": [3.0, 4.7, 5.9], "optB88-vdW": [3.6, 5.2, 6.3], "RPBE": [2.9, 4.6, 5.7], "range": [1.1, 0.9, 0.8], "range_without_RPBE": [1.0, 0.8, 0.6]}}}, "in_rev-vdW-DF2": {"apart": {"SiCl2I*": "Si to 1 Ir; I to 1 Si", "SiCl2*": "Si to 2 Ir", "I*": "I to 1 Si"}, "along_the_path": {"before": {"eV_against_the_top_on_the_structures_mesh": 0.0, "parting_Si2–I4_Å": 2.78, "bonded": "Si to 1 Ir; I to 1 Si"}, "top": {"eV_against_the_top_on_the_structures_mesh": 0.0, "parting_Si2–I4_Å": 2.91, "bonded": "Si to 1 Ir; I to 1 Si"}, "after": {"eV_against_the_top_on_the_structures_mesh": -0.84, "parting_Si2–I4_Å": 4.49, "bonded": "Si to 2 Ir; I to 1 Si"}}, "at_the_top": {"bonds_to_the_slab_Å": {"Si2–Ir(s)": [2.29], "I4–Si(s)": [2.64]}, "own_bonds_Å": {"Cl1–Si2": 2.08, "Si2–Cl3": 2.1, "Si2–I4": 2.91}, "bader_charge_e": 0.04, "bader_charges_e": {"Cl1": -0.73, "Si2": 1.86, "Cl3": -0.72, "I4": -0.37}, "work_function_eV": {"clean": 4.95, "with_it": 5.04}, "d_band_centre_of_the_bonded_atoms_when_clean_eV": -2.14, "largest_move_of_a_slab_atom_Å": 0.18, "wavenumbers_cm-1": "47i 27 35 37 91 108 132 135 145 251 493 518", "structure_Å": "Cl1 0.00 0.00 2.81; Si2 -1.06 -1.34 1.63; Cl3 -0.76 -3.17 2.61; I4 -3.70 -0.90 2.79; Ir(s) -1.61 -0.85 -0.54; Si(s) -3.94 -1.04 0.17"}}, "run_times": ["a search for a fragment's poses with the learned potential PET-MAD (100 atoms): 381 s on 16 vCPUs (Intel Xeon).", "a search for a step's saddles with the learned potential PET-MAD (100 atoms): 1,720 s on 16 vCPUs (AMD EPYC).", "rev-vdW-DF2 search for a saddle and its ends in our DFT code, with the learned potential PET-MAD choosing the steps (100 atoms): 779 s on 16 vCPUs (AMD EPYC).", "rev-vdW-DF2 relaxation of a slab in our DFT code (96 atoms): 55 s on 16 vCPUs (AMD EPYC).", "rev-vdW-DF2 single point on a slab in our DFT code, with a search for lower electronic states, 3 runs (96 to 100 atoms): 24 to 364 s each on 16 vCPUs (AMD EPYC, Intel Xeon).", "r²SCAN+rVV10 single point on a slab in our DFT code, with a search for lower electronic states, 2 runs (96 to 100 atoms): 122 to 126 s each on 16 vCPUs (AMD EPYC).", "optB88-vdW single point on a slab in our DFT code, with a search for lower electronic states, 2 runs (96 to 100 atoms): 24 to 39 s each on 16 vCPUs (AMD EPYC).", "RPBE single point on a slab in our DFT code, with a search for lower electronic states, 2 runs (96 to 100 atoms): 22 to 41 s each on 16 vCPUs (AMD EPYC).", "searches for saddles and their ends with a learned potential, and not DFT (100 atoms): 5 s on one shared H100.", "rev-vdW-DF2 force constants of an adsorbate by finite differences in our DFT code (100 atoms): 505 s on 16 vCPUs (AMD EPYC)."]}